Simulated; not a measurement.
{"formula": "Cs4AsBr", "space_group": "C2/c", "property": "effective masses", "method": {"name": "r²SCAN+rVV10 without spin–orbit coupling or phonons, as the bare bands' conductivity masses, averaged over each edge's carriers at 300 K", "program": "The DFT code and BoltzTraP2 26.3.1"}, "notes": ["A carrier's mass is the harmonic mean over directions.", "The distance to the next band is the least at one k-point, among the states within 0.1 eV of the edge.", "Coordinates of k are in the reciprocal axes of the conventional cell."], "caution": "Some of these results are doubtful; see the notes after them.", "structure": {"cell": {"a": 11.108, "b": 15.768, "c": 8.133, "beta": 122.46}, "sites": [["Cs", "8f", 0.1289, 0.178, 0.0738], ["Cs", "8f", 0.1877, 0.4442, 0.2571], ["As", "4e", 0, 0.6358, 0.25], ["Br", "4e", 0, 0.0084, 0.25]], "relaxed_in": "r²SCAN+rVV10", "starting_structure": "a calculated one from the Alexandria database"}, "values": {"electron_mass_mₑ": 0.27, "electron_masses_by_direction_mₑ": {"at 3° from [10−1]": 0.24, "along b": 0.25, "at 21° from the normal to the ab plane": 0.32}, "electron_density_of_states_mass_mₑ": 0.25, "effective_density_of_conduction_states_at_300_K_per_cm3": 3.1e+18, "conduction_bottom_at": "Γ", "distance_to_the_next_conduction_band_eV": 1.1, "hole_mass_mₑ": 6.2, "hole_masses_by_direction_mₑ": {"at 10° from c": 4.3, "at 10° from the normal to the bc plane": 7.0, "along b": 9.5}, "hole_density_of_states_mass_mₑ": 9.3, "effective_density_of_valence_states_at_300_K_per_cm3": 7.2e+20, "valence_top_at": "near k = (0.65, 0.02, −0.21)", "distance_to_the_next_valence_band_eV": 0.0}, "ground_state": {"method": "r²SCAN+rVV10", "program": "dft", "energy_above_hull_meV_per_atom": 43, "magnetic_order": "none"}, "notes_on_the_results": {"notes": ["The gap of these bands, 0.14 eV, is well under HSE06's with spin–orbit coupling, 0.42, so a light band's mass is probably too light.", "The remaining notes are on the crystal's structure and ground state.", "In r²SCAN+rVV10, a gap as narrow as this crystal's is often half the real one, or less."], "on_the_method": {"known_error": "We have no test on bands as narrow as its holes', whose masses depend strongly on the functional, and whose real carriers often hop as small polarons."}}, "run_times": {"this_property": ["r²SCAN+rVV10 single point with band energies, 6 runs (12 atoms, 40 k-points): from 16 s (bands at 32 k-points) to 35 s (bands at 320 k-points) on 16 vCPUs (AMD EPYC), summing to 2.4 min.", "r²SCAN+rVV10 single point with band energies (12 atoms, 40 k-points, bands at 1 k-point): 22 s on 4 vCPUs (Intel Xeon).", "BoltzTraP2, band interpolation and Boltzmann transport (12 atoms, 7 bands, 643 irreducible k-points): 11 s on 4 vCPUs (AMD EPYC).", "Together these used 40 vCPU-minutes."]}}